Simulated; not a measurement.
{"formula": "Sr2MnSi2O7", "space_group": "P-42_1m", "property": "refractive index and optical absorption", "method": {"name": "r²SCAN+U by independent particles, moved to HSE06's gap, without excitons, local fields, phonons or spin–orbit coupling", "program": "dft", "known_error": "We have no test on magnets, and in our tests on 54 other crystals with direct gaps over 1.2 eV, it missed the refractive index measured below the gap by 3% on average."}, "notes": ["In a magnet one shift for all transitions is crude, and those within an ion's own shell, which colour many such crystals, are missing.", "The onsets share the error of HSE06's gap. We have no test on such salts of divalent manganese, and in our tests on ten ionic halides without moments, to which it gave 4 to 6 eV, HSE06 was 1.1 to 2.6 eV narrower than the measured band gap.", "The remaining notes are on the crystal's structure and ground state.", "In our tests on oxides of divalent Mn or Ni, the gap in r²SCAN with a U was mostly too narrow, by up to 1.8 eV.", "r²SCAN+U can choose the wrong magnetic order, or give one to a crystal that really has none."], "structure": {"cell": {"a": 8.143, "c": 5.157}, "sites": [["Sr", "4e", 0.1665, 0.6665, 0.4939], ["Mn", "2a", 0, 0, 0], ["Si", "4e", 0.3632, 0.8632, 0.0616], ["O", "2c", 0, 0.5, 0.8335], ["O", "4e", 0.3601, 0.8601, 0.7511], ["O", "8f", 0.0784, 0.196, 0.7914]], "relaxed_in": "r²SCAN+U (U = 1.7 eV on Mn)", "starting_structure": "a measured one from the Crystallography Open Database"}, "values": {"refractive_index_at_long_wavelengths": 1.66, "electronic_permittivity": 2.77, "refractive_index_at_589_nm": 1.68, "birefringence_at_long_wavelengths": 0.002, "birefringence_at_589_nm": 0.003, "abbe_number": 58, "onset_of_direct_absorption_at_1_per_μm_eV": 6.2, "onset_above_band_gap_eV": 1.85, "onset_of_direct_absorption_at_10_per_μm_eV": 6.93, "direct_absorption_at_589_nm_per_μm": 0, "efficiency_of_an_ideal_solar_cell_0.5_μm_thick_by_direct_absorption_percent": 0.0}, "ground_state": {"method": "r²SCAN+U", "program": "dft", "energy_above_hull_meV_per_atom": 0, "magnetic_order": "antiferromagnetic"}, "notes_on_the_results": {"notes": ["Every transition is moved up by 0.95 eV, which makes the least direct gap 4.40 eV, as in HSE06. The band gap in HSE06 is 4.35 eV, and without phonons nothing is absorbed between the two.", "The transition across r²SCAN+U's least direct gap, at Γ, is weak: its Kane energy 2|p|²/m is 0.06 eV, as a mean over polarisations (0.00 across c and 0.19 along c). The first transition at that point whose mean Kane energy is 1 eV or more lies 2.17 eV higher.", "Direct absorption that is under 1 per μm, but can still matter in a thick piece, begins at the least direct gap of 4.40 eV.", "Some polarisation reaches 1 per μm at 5.94 eV, and at 6.28 eV all of them do, a spread of 0.34 eV. By axis, it is first reached at 5.94 eV across c and 6.28 eV along c."]}, "run_times": {"this_property": ["HSE06 single point (24 atoms, 16 k-points, spin-polarised): 99 s on 16 vCPUs (Intel Xeon).", "r²SCAN+U single point with independent-particle optics, 2 runs (24 atoms, 175 k-points, spin-polarised): 36 s (1 k-point for the optics, 69 empty bands) and 12 min (103 empty bands) on 16 vCPUs (AMD EPYC).", "Together these used 3.7 vCPU-hours."]}}